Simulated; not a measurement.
{"formula": "AgGaO2", "space_group": "R-3m", "property": "point defect", "of": {"defect": "Sr on Ag's site"}, "method": {"name": "r²SCAN supercell at one k-point, searched from several starting structures in PBEsol, corrected for its size, and set against HSE06's band edges, with the energies of the states that are stable or nearly so from a larger supercell of 140 atoms", "program": "VASP 6.6.1, with our DFT code for the band edges and the permittivity, and pydefect 0.10.1 for the correction", "known_error": "Twenty donors' levels were 0.15 eV from measured ones on average, but the seven deeper than 0.1 eV were 0.4 off and the worst 1.4; formation energies were 0.5 eV off for Schottky and Frenkel pairs, nearly all in halides, and a like calculation of neutral oxygen vacancies was 0.8 eV off; those tests had no larger supercell."}, "notes": ["Charges from +1 to −1 were calculated, in a supercell of 72 atoms whose images lie 9.7 Å apart. There, at one mean-value k-point, away from Γ, VASP relaxed nine defect structures with PBEsol, and then, with r²SCAN, the best at each charge that the defect held. A relaxation stops, often at its first step in the second functional, once it is predicted to gain under 4 meV more in the first or 8 meV in the second, and that gain is counted. One that runs out of steps may have up to 50 meV left. The size correction (after Kumagai and Oba) uses a static permittivity of 8.3 to 11.8 by axis.", "Only the nearest neighbours are listed, so longer bonds may be left out.", "The remaining notes are on the crystal's structure and ground state.", "r²SCAN puts Cu's and Ag's filled d levels too high, so such a compound's gap is typically 0.8 to 1.5 eV too narrow, and can close."], "caution": "Some of these results are doubtful; see the notes after them.", "values": {"host_band_gap_eV": 2.02, "stable_charges": [1, 0], "further_charges_may_be_stable": true, "transition_levels": [{"charges": "+1/0", "above_valence_band_eV": 1.98, "below_conduction_band_eV": 0.04, "kind": "shallow donor"}], "formation_energy_with_fermi_level_at_valence_band_top_eV": {"+1": 1.67, "0": 3.65}, "formation_energy_with_fermi_level_in_mid_gap_eV": 2.68, "growth_for_these_energies": {"chemical_potentials_from_elements_at_0_K_eV": {"Sr": -5.93, "Ag": 0.0}, "in_equilibrium_with": ["elemental Ag", "solid Ga₂O₃ from the Materials Project", "solid SrGa₁₂O₁₉ from the Materials Project"]}}, "structure": {"cell": {"a": 2.984, "c": 18.626}, "sites": [["Ag", "3a", 0, 0, 0], ["Ga", "3b", 0, 0, 0.5], ["O", "6c", 0, 0, 0.1128]], "relaxed_in": "r²SCAN", "starting_structure": "a calculated one from the Open Quantum Materials Database"}, "ground_state": {"method": "r²SCAN", "program": "our DFT code", "energy_above_hull_meV_per_atom": 0, "magnetic_order": "none"}, "notes_on_the_results": {"notes": ["Aligned by the mean electrostatic potential, HSE06's valence-band top lies 0.67 eV below r²SCAN's, and its conduction-band bottom 0.26 eV above r²SCAN's, whose gap is 1.09 eV with the supercell's settings. Unless it is said below, a deep level stays put while those edges move, so its depth changes by that edge's shift.", "With r²SCAN, VASP also relaxed the states that are stable or nearly so in a larger supercell, of 140 atoms whose images lie 12.9 Å apart, and corrected them likewise. That changed their energies by −0.04 eV at +1. The results include those changes, while the structures and any other state's energy are the first cell's. Counting from the valence-band top, the first cell alone gave (+1/0) shallow, about 0.044 eV from the conduction-band bottom by a hydrogen-like model.", "The level (+1/0) is shallow: no deeper state of its electron was found by a search that began in PBEsol, and a hydrogen-like model with a calculated band mass of 0.36 free-electron masses binds it by roughly 0.044 eV.", "At a charge of +1, it has 2 O at 2.27 Å, where Ag had 2 O at 2.10 Å.", "By these energies the crystal can't form from O₂ at 1000 K and 1 bar (−1.10 eV for O), so the growth that needs the least of that gas is taken, whether or not it is the best.", "At a charge of −1 the extra electrons spread widely from each of the search's usual starting structures that settled in PBEsol, whose conduction band lies too low. So three distorted starting structures were relaxed again at a k-point where that band lies 0.62 eV higher. None gave a settled structure with those electrons localised in the gap. A DX centre isn't ruled out."]}, "run_times": {"this_property": ["Our DFT code, r²SCAN single point (4 atoms, 256 k-points): 5 s on 4 vCPUs (AMD EPYC).", "Our DFT code, HSE06 single point with band energies (4 atoms, 432 k-points, bands at 1 k-point): 19 s on 16 vCPUs (AMD EPYC).", "Our DFT code, r²SCAN single point with band energies (4 atoms, 400 k-points, bands at 4 k-points): 6 s on 4 vCPUs (AMD EPYC).", "Our DFT code, r²SCAN DFPT Γ-point phonons, permittivity and Born charges with their ground state (4 atoms, 432 k-points, further k-points of its own for the field's response): 28 s on 4 vCPUs (AMD EPYC).", "pydefect, finite-size charge corrections, 9 runs: 2 s each on 4 vCPUs (Intel Xeon), summing to 18 s.", "Its runs, timed or not, include those on the perfect crystal, and any on an element, but not those behind its hull of competing phases."]}}